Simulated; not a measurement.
{"material": "amorphous BeO on InAs", "family": "amorphous insulators on silicon, germanium and other cubic channels", "design": {"channel": "InAs", "host": "Be", "guest": null, "share": 0.1, "nitrogen": 0}, "what": "one periodic stack of amorphous BeO and InAs(001), with two interfaces", "formula": "Be113In48As40O125", "method": "A stack is periodic, with two abrupt interfaces on InAs(001), and has no native oxide, interlayer, hydrogen or fixed charge. Both of the channel's faces end in In. The insulator has just enough extra anions to take the electrons of the faces' cut bonds. The insulator was melted and quenched between the faces by the learned potential PET-MAD, with every mass set to 25 u, under restraints that keep the channel whole, its back bonds free of anions, the anions apart and the film unpolarised. Then r²SCAN relaxed it for up to about eight steps at one k-point, with the channel's inner planes held, and lined up the two sides by the potentials at their atoms. The insulator's edges are medians over 6 cells of the glass alone, which PET-MAD quenched and r²SCAN relaxed. They are from PBE0 with 1/ε∞ of exact exchange, in one snapshot of PET-MAD's zero-point and 300 K vibrations. The channel's edges are HSE06's at r²SCAN's lattice, with the valence edge raised as spin–orbit coupling raises r²SCAN's. The code is our DFT code, but for the channel's lattice and spin–orbit shift and the glass's ε∞, which are VASP's.", "check_against_measurements": {"summary": "This method failed its check, against internal photoemission from one group on 12 channels and photoemission from seven groups on silicon. Between channels, a change in the insulator's conduction edge over the channel's valence edge was 0.68 eV off (root mean square), where 0.5 was allowed and predicting no change gives 0.70. A change of insulator was 0.69 eV off for electrons, against 0.64, and 0.87 for holes, against 0.92. Without silica, both were about twice as far off as predicting no change. Against internal photoemission, the conduction edges of insulators other than silica lay 0.5 eV too low on silicon, on average, and 0.5 eV too high on germanium. Barriers for holes were 0.7 eV too high on average, and Al₂O₃'s and HfO₂'s on silicon 0.9 to 2.3 eV too high. Nine of the alloy channels weren't compared, SiGe among them. The channel's gap, which the barrier for electrons subtracts, is unchecked, as are the density, the permittivity and the bonds.", "properties": {}}, "caveats": ["The potential feels no long-range field, and it sets where the ions near the interface end up, and so the interface's dipole. Melting eight pairs again in r²SCAN moved their mean barriers by up to 0.7 eV, and the standard errors leave that out.", "A stack has a gap if r²SCAN gives it over 0.3 eV at its one k-point. The others are averaged in, and the mean is unsound if they are the majority.", "By our own rule, a cell is partly crystallised if its cations' strongest Bragg peak is over half a perfect crystal's. Glassy ones have 0.15 to 0.4 of it, and some lie between.", "The hybrid's gaps of these glasses can miss those of real films by about 2 eV either way. Silica's is 9.9 eV against a measured 8.9 (Afanas'ev and Stesmans, 2000)."], "this_stack": {"electron_barrier_ev": 4.808, "hole_barrier_ev": 3.291, "r2scan_gap_at_one_k_point_ev": 1.33}, "mean_of_all_stacks": {"electron_barrier_ev": 4.703, "hole_barrier_ev": 3.396, "percent_with_a_gap": 100.0}, "partly_crystallised": false, "strongest_bragg_peak_of_the_cations": 0.104, "mean_atom_of_the_channel_faces": {"bonds_to_insulator_anions": 2.062, "bonds_to_insulator_cations": 0.188, "bonds_along_the_face": 0.0, "share_with_under_four_bonds": 0.0}, "largest_force_left_ev_angstrom": 0.082, "quench_ps": 14.4, "structure_from_learned_potential": {"lattice_angstrom": [[12.219, 0.0, 0.0], [0.0, 12.219, 0.0], [0.0, 0.0, 32.284]], "sites_fractional": [["In", 0.9808, 0.9995, 0.4562], ["In", 0.2471, 0.2706, 0.4625], ["In", 0.9689, 0.4606, 0.4733], ["In", 0.2689, 0.7808, 0.4822], ["In", 0.5147, 0.0248, 0.4712], ["In", 0.7346, 0.2554, 0.476], ["In", 0.4761, 0.4933, 0.4778], ["In", 0.7633, 0.7797, 0.4705], ["As", 0.1182, 0.3926, 0.4196], ["As", 0.3729, 0.1283, 0.4252], ["As", 0.1296, 0.8702, 0.4274], ["As", 0.3735, 0.639, 0.4301], ["As", 0.619, 0.3873, 0.4286], ["As", 0.8612, 0.1436, 0.4182], ["As", 0.6209, 0.8818, 0.4239], ["As", 0.872, 0.6226, 0.4299], ["In", 0.0019, 0.253, 0.3753], ["In", 0.2502, 0.9982, 0.3784], ["In", 1.0, 0.7443, 0.3797], ["In", 0.2587, 0.5148, 0.3778], ["In", 0.5036, 0.255, 0.379], ["In", 0.7481, 0.0008, 0.3763], ["In", 0.5006, 0.75, 0.3786], ["In", 0.7493, 0.5024, 0.3791], ["As", 0.125, 0.125, 0.3312], ["As", 0.375, 0.375, 0.3312], ["As", 0.125, 0.625, 0.3312], ["As", 0.375, 0.875, 0.3312], ["As", 0.625, 0.125, 0.3312], ["As", 0.875, 0.375, 0.3312], ["As", 0.625, 0.625, 0.3312], ["As", 0.875, 0.875, 0.3312], ["In", 0.0, 0.0, 0.2839], ["In", 0.25, 0.25, 0.2839], ["In", 0.0, 0.5, 0.2839], ["In", 0.25, 0.75, 0.2839], ["In", 0.5, 0.0, 0.2839], ["In", 0.75, 0.25, 0.2839], ["In", 0.5, 0.5, 0.2839], ["In", 0.75, 0.75, 0.2839], ["As", 0.125, 0.375, 0.2365], ["As", 0.375, 0.125, 0.2365], ["As", 0.125, 0.875, 0.2365], ["As", 0.375, 0.625, 0.2365], ["As", 0.625, 0.375, 0.2365], ["As", 0.875, 0.125, 0.2365], ["As", 0.625, 0.875, 0.2365], ["As", 0.875, 0.625, 0.2365], ["In", 0.0, 0.25, 0.1892], ["In", 0.25, 0.0, 0.1892], ["In", 0.0, 0.75, 0.1892], ["In", 0.25, 0.5, 0.1892], ["In", 0.5, 0.25, 0.1892], ["In", 0.75, 0.0, 0.1892], ["In", 0.5, 0.75, 0.1892], ["In", 0.75, 0.5, 0.1892], ["As", 0.125, 0.125, 0.1419], ["As", 0.375, 0.375, 0.1419], ["As", 0.125, 0.625, 0.1419], ["As", 0.375, 0.875, 0.1419], ["As", 0.625, 0.125, 0.1419], ["As", 0.875, 0.375, 0.1419], ["As", 0.625, 0.625, 0.1419], ["As", 0.875, 0.875, 0.1419], ["In", 0.0018, 0.9973, 0.0977], ["In", 0.2549, 0.2503, 0.0955], ["In", 0.0062, 0.4936, 0.0978], ["In", 0.2551, 0.7477, 0.0946], ["In", 0.5057, 0.0022, 0.0916], ["In", 0.7536, 0.2443, 0.0966], ["In", 0.4966, 0.5083, 0.0922], ["In", 0.746, 0.7514, 0.0929], ["As", 0.1356, 0.3823, 0.0484], ["As", 0.3821, 0.1388, 0.046], ["As", 0.1277, 0.8784, 0.0518], ["As", 0.3819, 0.6436, 0.04], ["As", 0.6391, 0.3779, 0.05], ["As", 0.8816, 0.1207, 0.0517], ["As", 0.6374, 0.8847, 0.039], ["As", 0.8814, 0.6169, 0.053], ["In", 0.0242, 0.2313, 0.0082], ["In", 0.248, 0.0072, 0.0047], ["In", 0.0022, 0.7506, 0.0092], ["In", 0.2142, 0.5466, 0.0026], ["In", 0.504, 0.2809, 0.0013], ["In", 0.7962, 0.9955, 0.994], ["In", 0.4724, 0.8136, 0.9904], ["In", 0.8027, 0.4566, 0.0074], ["Be", 0.2238, 0.3702, 0.7614], ["Be", 0.2675, 0.9698, 0.5515], ["O", 0.9423, 0.4829, 0.6587], ["O", 0.5188, 0.7414, 0.7388], ["O", 0.8015, 0.27, 0.9078], ["O", 0.0442, 0.1774, 0.7679], ["Be", 0.5217, 0.8642, 0.7546], ["O", 0.0453, 0.8213, 0.9118], ["O", 0.5166, 0.5819, 0.8573], ["Be", 0.0933, 0.0618, 0.7663], ["Be", 0.7666, 0.0391, 0.7869], ["Be", 0.8561, 0.6593, 0.9384], ["O", 0.3742, 0.3595, 0.6387], ["Be", 0.2712, 0.5825, 0.704], ["O", 0.1433, 0.5852, 0.6865], ["O", 0.0184, 0.9542, 0.7542], ["O", 0.578, 0.2798, 0.6324], ["O", 0.2483, 0.485, 0.7394], ["O", 0.0319, 0.0631, 0.6208], ["O", 0.8138, 0.0202, 0.6229], ["O", 0.8704, 0.9003, 0.4902], ["Be", 0.6033, 0.2592, 0.5571], ["O", 0.6494, 0.7691, 0.6793], ["Be", 0.6041, 0.3404, 0.7904], ["O", 0.849, 0.2062, 0.5772], ["Be", 0.9102, 0.2991, 0.9358], ["Be", 0.9864, 0.411, 0.7525], ["Be", 0.54, 0.0524, 0.6852], ["Be", 0.8195, 0.1434, 0.9218], ["O", 0.4166, 0.5852, 0.7821], ["Be", 0.5786, 0.1594, 0.6197], ["Be", 0.4452, 0.3093, 0.8159], ["Be", 0.9517, 0.6456, 0.752], ["Be", 0.7069, 0.5445, 0.9214], ["Be", 0.9282, 0.8625, 0.9342], ["Be", 0.6716, 0.5137, 0.7553], ["O", 0.5268, 0.4739, 0.6208], ["Be", 0.1204, 0.4961, 0.723], ["Be", 0.4375, 0.9009, 0.5416], ["Be", 0.8333, 0.9733, 0.8624], ["Be", 0.5208, 0.894, 0.902], ["O", 0.2101, 0.0799, 0.566], ["O", 0.1226, 0.1066, 0.9806], ["O", 0.7608, 0.8087, 0.6044], ["O", 0.2947, 0.9057, 0.7162], ["O", 0.2378, 0.9151, 0.8781], ["Be", 0.9382, 0.9721, 0.6337], ["Be", 0.2603, 0.3268, 0.6449], ["O", 0.1551, 0.3975, 0.8007], ["O", 0.7869, 0.9553, 0.8195], ["Be", 0.9397, 0.6442, 0.8162], ["O", 0.7249, 0.7539, 0.8324], ["O", 0.7224, 0.0929, 0.9485], ["Be", 0.9833, 0.4196, 0.5614], ["O", 0.3898, 0.567, 0.9241], ["Be", 0.8007, 0.7505, 0.8716], ["O", 0.336, 0.707, 0.8629], ["O", 0.0095, 0.5434, 0.8357], ["Be", 0.7371, 0.6573, 0.8021], ["O", 0.2154, 0.2125, 0.6292], ["Be", 0.4001, 0.9745, 0.7275], ["O", 0.0951, 0.0474, 0.8984], ["O", 0.9699, 0.8566, 0.6042], ["O", 0.8588, 0.0922, 0.8761], ["Be", 0.0445, 0.321, 0.8775], ["Be", 0.6383, 0.0561, 0.5388], ["Be", 0.2293, 0.0347, 0.8916], ["Be", 0.7668, 0.9329, 0.595], ["Be", 0.6305, 0.7014, 0.9281], ["O", 0.5116, 0.0664, 0.6389], ["Be", 0.2323, 0.3808, 0.8382], ["Be", 0.6988, 0.8646, 0.814], ["Be", 0.9783, 0.2092, 0.507], ["O", 0.4435, 0.9001, 0.862], ["Be", 0.2841, 0.1438, 0.7509], ["O", 0.5108, 0.1901, 0.9466], ["Be", 0.8821, 0.774, 0.5953], ["Be", 0.2542, 0.182, 0.5837], ["O", 0.5325, 0.9835, 0.5323], ["Be", 0.1099, 0.233, 0.7288], ["O", 0.0589, 0.317, 0.5731], ["Be", 0.7381, 0.6994, 0.5671], ["O", 0.0318, 0.5302, 0.7566], ["Be", 0.0167, 0.6132, 0.8752], ["O", 0.4817, 0.7774, 0.5449], ["O", 0.4982, 0.5775, 0.5339], ["O", 0.2814, 0.6749, 0.5322], ["Be", 0.1913, 0.5339, 0.6428], ["Be", 0.9767, 0.6337, 0.5505], ["O", 0.2229, 0.9881, 0.6447], ["Be", 0.5254, 0.5743, 0.5899], ["Be", 0.0878, 0.6982, 0.928], ["Be", 0.0708, 0.8212, 0.5787], ["O", 0.1272, 0.6741, 0.9751], ["O", 0.7953, 0.6344, 0.6532], ["Be", 0.0251, 0.1482, 0.6556], ["Be", 0.9073, 0.993, 0.7252], ["O", 0.9433, 0.9703, 0.9608], ["O", 0.1979, 0.6136, 0.8057], ["Be", 0.7293, 0.7403, 0.6452], ["O", 0.9575, 0.1714, 0.9344], ["O", 0.6363, 0.5869, 0.7915], ["O", 0.5257, 0.8565, 0.6255], ["O", 0.9235, 0.7069, 0.8574], ["O", 0.595, 0.898, 0.7916], ["O", 0.173, 0.8938, 0.5779], ["Be", 0.0458, 0.8647, 0.7921], ["O", 0.6033, 0.5893, 0.9483], ["O", 0.5419, 0.3822, 0.829], ["O", 0.8973, 0.3155, 0.5049], ["Be", 0.2907, 0.5793, 0.7729], ["O", 0.6819, 0.1316, 0.7861], ["Be", 0.2379, 0.8776, 0.6737], ["O", 0.9035, 0.3358, 0.9832], ["Be", 0.4198, 0.6779, 0.7505], ["Be", 0.8518, 0.9985, 0.5202], ["O", 0.6399, 0.1439, 0.578], ["O", 0.1951, 0.8319, 0.7801], ["O", 0.0366, 0.8948, 0.8388], ["O", 0.6789, 0.4554, 0.8876], ["Be", 0.3145, 0.6695, 0.6282], ["Be", 0.5683, 0.1424, 0.8034], ["O", 0.868, 0.6713, 0.5683], ["Be", 0.4118, 0.4781, 0.6446], ["O", 0.9378, 0.0902, 0.5102], ["Be", 0.4005, 0.6706, 0.5502], ["O", 0.4063, 0.9243, 0.7756], ["O", 0.6458, 0.1206, 0.4941], ["Be", 0.2328, 0.3831, 0.9051], ["Be", 0.7979, 0.3521, 0.7937], ["Be", 0.4756, 0.3338, 0.6102], ["O", 0.2076, 0.6083, 0.6056], ["O", 0.061, 0.3667, 0.716], ["Be", 0.1449, 0.2757, 0.5409], ["Be", 0.5195, 0.5918, 0.8096], ["O", 0.0042, 0.5159, 0.533], ["Be", 0.9671, 0.8217, 0.8689], ["O", 0.8169, 0.5212, 0.948], ["Be", 0.7185, 0.5463, 0.6726], ["Be", 0.5577, 0.8513, 0.6712], ["Be", 0.1087, 0.9112, 0.8803], ["O", 0.9817, 0.3872, 0.91], ["Be", 0.1075, 0.3013, 0.6185], ["Be", 0.5775, 0.6891, 0.5371], ["O", 0.6989, 0.3918, 0.7666], ["O", 0.597, 0.1416, 0.7115], ["Be", 0.8481, 0.2227, 0.8608], ["Be", 0.0772, 0.6937, 0.693], ["O", 0.6941, 0.3248, 0.5355], ["O", 0.3719, 0.9443, 0.5843], ["O", 0.3476, 0.3146, 0.9149], ["O", 0.4219, 0.6568, 0.5998], ["O", 0.9576, 0.6763, 0.7039], ["O", 0.9817, 0.232, 0.8505], ["Be", 0.1441, 0.7215, 0.7917], ["Be", 0.2757, 0.8892, 0.6112], ["O", 0.5447, 0.0152, 0.9077], ["Be", 0.3774, 0.3186, 0.5374], ["Be", 0.235, 0.7991, 0.7331], ["O", 0.1082, 0.142, 0.692], ["Be", 0.4537, 0.0376, 0.8729], ["Be", 0.9331, 0.2743, 0.5996], ["Be", 0.5144, 0.7555, 0.5964], ["Be", 0.5983, 0.098, 0.9359], ["O", 0.8814, 0.7669, 0.9645], ["O", 0.6193, 0.6646, 0.5881], ["Be", 0.4878, 0.9483, 0.8142], ["Be", 0.6119, 0.6896, 0.7133], ["O", 0.8472, 0.6255, 0.7814], ["O", 0.0208, 0.7315, 0.7835], ["Be", 0.6233, 0.3937, 0.6364], ["O", 0.0737, 0.7123, 0.5542], ["Be", 0.403, 0.2018, 0.9225], ["O", 0.1039, 0.2368, 0.4995], ["O", 0.5491, 0.7965, 0.9303], ["O", 0.3697, 0.3655, 0.4931], ["Be", 0.9055, 0.6003, 0.6723], ["O", 0.3547, 0.9167, 0.9708], ["Be", 0.779, 0.1054, 0.5875], ["Be", 0.697, 0.1172, 0.7382], ["O", 0.4952, 0.0761, 0.8299], ["Be", 0.1388, 0.0128, 0.6002], ["Be", 0.3319, 0.8347, 0.8674], ["O", 0.9177, 0.3432, 0.781], ["Be", 0.0414, 0.8975, 0.7091], ["O", 0.2658, 0.2809, 0.5543], ["O", 0.8034, 0.0452, 0.7402], ["O", 0.2882, 0.7928, 0.6417], ["Be", 0.4946, 0.1787, 0.7364], ["O", 0.4524, 0.4292, 0.9745], ["Be", 0.4204, 0.6252, 0.8813], ["O", 0.1563, 0.4039, 0.6431], ["O", 0.9502, 0.9489, 0.6836], ["O", 0.7572, 0.9962, 0.5518], ["O", 0.6538, 0.5685, 0.7121], ["O", 0.3347, 0.5632, 0.6631], ["Be", 0.9925, 0.2513, 0.8002], ["Be", 0.5798, 0.4737, 0.8594], ["Be", 0.9342, 0.4923, 0.9275], ["O", 0.9744, 0.6098, 0.9221], ["Be", 0.991, 0.1252, 0.8857], ["O", 0.3928, 0.1083, 0.7285], ["O", 0.1544, 0.6383, 0.8919], ["Be", 0.2739, 0.9349, 0.7717], ["Be", 0.0331, 0.0633, 0.9482], ["Be", 0.4924, 0.5375, 0.9531], ["O", 0.8771, 0.3986, 0.5866], ["O", 0.5173, 0.9368, 0.7056], ["O", 0.3308, 0.2935, 0.8307], ["Be", 0.8453, 0.4468, 0.63], ["O", 0.2977, 0.683, 0.7342], ["O", 0.7473, 0.6794, 0.9089], ["Be", 0.1863, 0.6572, 0.5633], ["O", 0.329, 0.9203, 0.5104], ["Be", 0.0248, 0.3866, 0.6692], ["O", 0.7693, 0.3, 0.8357], ["Be", 0.4696, 0.9644, 0.6144], ["Be", 0.8108, 0.3134, 0.5533], ["O", 0.2301, 0.4597, 0.9453], ["O", 0.8525, 0.8723, 0.8901], ["O", 0.1703, 0.3002, 0.8775], ["Be", 0.7404, 0.3506, 0.8786], ["Be", 0.2481, 0.5539, 0.9108], ["Be", 0.3632, 0.4276, 0.9412], ["Be", 0.2368, 0.6248, 0.8531], ["O", 0.2613, 0.4827, 0.8686], ["O", 0.7317, 0.4368, 0.6496], ["O", 0.9939, 0.2711, 0.6433], ["O", 0.2179, 0.0504, 0.7723], ["Be", 0.2925, 0.2391, 0.872], ["O", 0.1293, 0.8086, 0.6992], ["O", 0.5119, 0.2476, 0.778], ["O", 0.3345, 0.1191, 0.8913], ["O", 0.2362, 0.2581, 0.7417], ["Be", 0.095, 0.5145, 0.803], ["Be", 0.196, 0.1046, 0.6602], ["O", 0.4803, 0.299, 0.563], ["O", 0.6933, 0.7129, 0.521]]}, "structure_after_r2scan": {"lattice_angstrom": [[12.219, 0.0, 0.0], [0.0, 12.219, 0.0], [0.0, 0.0, 32.284]], "sites_fractional": [["In", 0.9801, 0.9931, 0.4564], ["In", 0.2438, 0.2663, 0.4629], ["In", 0.967, 0.451, 0.4742], ["In", 0.2666, 0.7736, 0.4828], ["In", 0.5121, 0.0188, 0.4717], ["In", 0.7322, 0.2479, 0.4764], ["In", 0.474, 0.486, 0.4776], ["In", 0.7615, 0.7722, 0.4705], ["As", 0.1172, 0.3906, 0.4198], ["As", 0.3705, 0.1244, 0.4258], ["As", 0.1291, 0.8652, 0.4277], ["As", 0.3737, 0.6354, 0.4304], ["As", 0.6183, 0.3822, 0.4291], ["As", 0.861, 0.1394, 0.419], ["As", 0.6199, 0.8777, 0.4241], ["As", 0.872, 0.6164, 0.4307], ["In", 0.0005, 0.2509, 0.3759], ["In", 0.2478, 0.9955, 0.3787], ["In", 0.9971, 0.7413, 0.3802], ["In", 0.2579, 0.5133, 0.3782], ["In", 0.5009, 0.2517, 0.3797], ["In", 0.7463, 0.9985, 0.3767], ["In", 0.499, 0.7476, 0.3786], ["In", 0.7471, 0.4999, 0.3795], ["As", 0.125, 0.125, 0.3312], ["As", 0.375, 0.375, 0.3312], ["As", 0.125, 0.625, 0.3312], ["As", 0.375, 0.875, 0.3312], ["As", 0.625, 0.125, 0.3312], ["As", 0.875, 0.375, 0.3312], ["As", 0.625, 0.625, 0.3312], ["As", 0.875, 0.875, 0.3312], ["In", 0.0, 0.0, 0.2839], ["In", 0.25, 0.25, 0.2839], ["In", 0.0, 0.5, 0.2839], ["In", 0.25, 0.75, 0.2839], ["In", 0.5, 0.0, 0.2839], ["In", 0.75, 0.25, 0.2839], ["In", 0.5, 0.5, 0.2839], ["In", 0.75, 0.75, 0.2839], ["As", 0.125, 0.375, 0.2365], ["As", 0.375, 0.125, 0.2365], ["As", 0.125, 0.875, 0.2365], ["As", 0.375, 0.625, 0.2365], ["As", 0.625, 0.375, 0.2365], ["As", 0.875, 0.125, 0.2365], ["As", 0.625, 0.875, 0.2365], ["As", 0.875, 0.625, 0.2365], ["In", 0.0, 0.25, 0.1892], ["In", 0.25, 0.0, 0.1892], ["In", 0.0, 0.75, 0.1892], ["In", 0.25, 0.5, 0.1892], ["In", 0.5, 0.25, 0.1892], ["In", 0.75, 0.0, 0.1892], ["In", 0.5, 0.75, 0.1892], ["In", 0.75, 0.5, 0.1892], ["As", 0.125, 0.125, 0.1419], ["As", 0.375, 0.375, 0.1419], ["As", 0.125, 0.625, 0.1419], ["As", 0.375, 0.875, 0.1419], ["As", 0.625, 0.125, 0.1419], ["As", 0.875, 0.375, 0.1419], ["As", 0.625, 0.625, 0.1419], ["As", 0.875, 0.875, 0.1419], ["In", 0.0017, 0.9971, 0.0973], ["In", 0.2545, 0.2497, 0.0952], ["In", 0.0064, 0.4929, 0.0973], ["In", 0.2542, 0.7474, 0.0942], ["In", 0.5063, 0.0004, 0.0911], ["In", 0.7539, 0.2437, 0.0963], ["In", 0.4969, 0.5066, 0.0917], ["In", 0.7463, 0.75, 0.0927], ["As", 0.1329, 0.3782, 0.0474], ["As", 0.3794, 0.1346, 0.0455], ["As", 0.1242, 0.8748, 0.0512], ["As", 0.3795, 0.6393, 0.04], ["As", 0.636, 0.3739, 0.0494], ["As", 0.8783, 0.1171, 0.0512], ["As", 0.6358, 0.88, 0.0386], ["As", 0.8778, 0.6124, 0.0523], ["In", 0.0219, 0.2251, 0.0073], ["In", 0.2454, 0.0018, 0.0043], ["In", 0.9999, 0.7446, 0.0085], ["In", 0.2122, 0.5416, 0.0019], ["In", 0.5017, 0.2747, 0.0008], ["In", 0.7945, 0.9881, 0.9936], ["In", 0.4692, 0.8063, 0.9907], ["In", 0.8003, 0.4496, 0.0073], ["Be", 0.2201, 0.3585, 0.7612], ["Be", 0.2654, 0.961, 0.5513], ["O", 0.9378, 0.4712, 0.6595], ["O", 0.5143, 0.7311, 0.7379], ["O", 0.7971, 0.2612, 0.9074], ["O", 0.0404, 0.1656, 0.7679], ["Be", 0.518, 0.8534, 0.7544], ["O", 0.0419, 0.8127, 0.9115], ["O", 0.5128, 0.5725, 0.857], ["Be", 0.0893, 0.0502, 0.7663], ["Be", 0.7619, 0.0281, 0.7863], ["Be", 0.8528, 0.6507, 0.9383], ["O", 0.3712, 0.3487, 0.6376], ["Be", 0.2673, 0.5709, 0.7033], ["O", 0.1394, 0.5738, 0.6863], ["O", 0.0141, 0.9426, 0.754], ["O", 0.5747, 0.2695, 0.6323], ["O", 0.2449, 0.4732, 0.7391], ["O", 0.0294, 0.0519, 0.6206], ["O", 0.8114, 0.0109, 0.623], ["O", 0.869, 0.8929, 0.4893], ["Be", 0.6019, 0.2477, 0.5568], ["O", 0.65, 0.762, 0.6805], ["Be", 0.5997, 0.33, 0.7903], ["O", 0.8471, 0.1962, 0.5769], ["Be", 0.9054, 0.2906, 0.9355], ["Be", 0.982, 0.3997, 0.7519], ["Be", 0.5352, 0.0424, 0.6853], ["Be", 0.8149, 0.1346, 0.921], ["O", 0.4123, 0.5754, 0.7819], ["Be", 0.5766, 0.1487, 0.6199], ["Be", 0.4413, 0.2981, 0.8161], ["Be", 0.9479, 0.6339, 0.7521], ["Be", 0.703, 0.5353, 0.9212], ["Be", 0.9244, 0.854, 0.9338], ["Be", 0.6662, 0.5033, 0.7545], ["O", 0.5236, 0.4637, 0.6198], ["Be", 0.1167, 0.4847, 0.7227], ["Be", 0.4353, 0.8922, 0.5417], ["Be", 0.8301, 0.9639, 0.8619], ["Be", 0.5173, 0.8849, 0.9023], ["O", 0.2062, 0.0699, 0.5655], ["O", 0.1192, 0.0998, 0.98], ["O", 0.7583, 0.7996, 0.6048], ["O", 0.2913, 0.8939, 0.7159], ["O", 0.234, 0.9062, 0.8773], ["Be", 0.9354, 0.9615, 0.6333], ["Be", 0.2577, 0.3155, 0.6447], ["O", 0.1515, 0.3862, 0.8008], ["O", 0.7831, 0.9448, 0.8191], ["Be", 0.9364, 0.633, 0.8165], ["O", 0.7212, 0.743, 0.832], ["O", 0.7194, 0.085, 0.9483], ["Be", 0.9828, 0.4103, 0.5623], ["O", 0.3853, 0.5601, 0.9239], ["Be", 0.7966, 0.7403, 0.8713], ["O", 0.3319, 0.6975, 0.8622], ["O", 0.0071, 0.5326, 0.8362], ["Be", 0.7335, 0.6457, 0.8021], ["O", 0.2128, 0.2017, 0.6286], ["Be", 0.3959, 0.9632, 0.7276], ["O", 0.0912, 0.0385, 0.898], ["O", 0.9666, 0.8463, 0.6036], ["O", 0.8548, 0.0829, 0.8756], ["Be", 0.0403, 0.3124, 0.8771], ["Be", 0.6369, 0.0461, 0.5392], ["Be", 0.2255, 0.0257, 0.8912], ["Be", 0.7648, 0.9235, 0.5951], ["Be", 0.6272, 0.6926, 0.9285], ["O", 0.5091, 0.0556, 0.6389], ["Be", 0.2289, 0.3711, 0.8382], ["Be", 0.6951, 0.8538, 0.8137], ["Be", 0.9743, 0.2005, 0.5062], ["O", 0.4403, 0.8897, 0.8622], ["Be", 0.2805, 0.1321, 0.7511], ["O", 0.5079, 0.1819, 0.9466], ["Be", 0.8785, 0.764, 0.5947], ["Be", 0.2519, 0.1714, 0.5831], ["O", 0.5306, 0.9745, 0.5328], ["Be", 0.1067, 0.2212, 0.7285], ["O", 0.0574, 0.3065, 0.5732], ["Be", 0.7338, 0.6901, 0.5665], ["O", 0.0284, 0.5186, 0.7565], ["Be", 0.0146, 0.6031, 0.8754], ["O", 0.4775, 0.7684, 0.5451], ["O", 0.4951, 0.5691, 0.5338], ["O", 0.278, 0.6654, 0.5322], ["Be", 0.1866, 0.5218, 0.6422], ["Be", 0.9732, 0.6244, 0.5499], ["O", 0.2202, 0.9769, 0.6445], ["Be", 0.5227, 0.5642, 0.589], ["Be", 0.086, 0.6911, 0.9276], ["Be", 0.0672, 0.8118, 0.5778], ["O", 0.1262, 0.67, 0.9746], ["O", 0.7924, 0.6245, 0.6533], ["Be", 0.0218, 0.1363, 0.6555], ["Be", 0.9027, 0.9815, 0.7246], ["O", 0.9411, 0.9614, 0.9608], ["O", 0.194, 0.6025, 0.8052], ["Be", 0.7288, 0.7323, 0.6459], ["O", 0.9533, 0.1628, 0.9341], ["O", 0.632, 0.5767, 0.7909], ["O", 0.5219, 0.8447, 0.6263], ["O", 0.92, 0.6966, 0.8576], ["O", 0.5912, 0.8872, 0.7915], ["O", 0.17, 0.8833, 0.5774], ["Be", 0.0414, 0.8535, 0.792], ["O", 0.5996, 0.58, 0.9486], ["O", 0.5379, 0.3714, 0.8292], ["O", 0.8938, 0.3067, 0.5053], ["Be", 0.2867, 0.5686, 0.7724], ["O", 0.678, 0.1213, 0.7859], ["Be", 0.2356, 0.8665, 0.6732], ["O", 0.8997, 0.3282, 0.9829], ["Be", 0.4153, 0.6674, 0.7499], ["Be", 0.8501, 0.9891, 0.52], ["O", 0.6388, 0.1334, 0.5784], ["O", 0.1908, 0.8206, 0.7799], ["O", 0.0318, 0.8853, 0.8386], ["O", 0.6744, 0.446, 0.8877], ["Be", 0.3106, 0.6585, 0.6277], ["Be", 0.5641, 0.1317, 0.8031], ["O", 0.8638, 0.6618, 0.5676], ["Be", 0.4086, 0.4675, 0.6435], ["O", 0.937, 0.0808, 0.5108], ["Be", 0.3967, 0.6608, 0.55], ["O", 0.402, 0.9122, 0.7759], ["O", 0.6426, 0.1139, 0.495], ["Be", 0.2288, 0.374, 0.9054], ["Be", 0.793, 0.3415, 0.7929], ["Be", 0.4728, 0.3221, 0.6094], ["O", 0.2026, 0.5967, 0.6051], ["O", 0.0573, 0.3548, 0.716], ["Be", 0.1419, 0.2653, 0.5406], ["Be", 0.5154, 0.5822, 0.8092], ["O", 0.003, 0.5064, 0.5338], ["Be", 0.9632, 0.8117, 0.8686], ["O", 0.8133, 0.5126, 0.9478], ["Be", 0.7138, 0.5367, 0.6716], ["Be", 0.5555, 0.841, 0.672], ["Be", 0.1046, 0.9025, 0.8797], ["O", 0.9774, 0.378, 0.9098], ["Be", 0.1049, 0.2895, 0.6186], ["Be", 0.5735, 0.681, 0.5366], ["O", 0.6936, 0.3817, 0.7661], ["O", 0.5929, 0.1315, 0.7113], ["Be", 0.8441, 0.2139, 0.8601], ["Be", 0.0736, 0.6823, 0.6927], ["O", 0.6918, 0.3164, 0.5365], ["O", 0.3691, 0.9336, 0.5847], ["O", 0.3433, 0.3052, 0.916], ["O", 0.4181, 0.6459, 0.5995], ["O", 0.9542, 0.6652, 0.7042], ["O", 0.9777, 0.2232, 0.8501], ["Be", 0.1404, 0.7101, 0.7913], ["Be", 0.2721, 0.8776, 0.6108], ["O", 0.5407, 0.0065, 0.9079], ["Be", 0.3756, 0.3083, 0.5367], ["Be", 0.2306, 0.788, 0.7327], ["O", 0.1052, 0.1303, 0.6918], ["Be", 0.451, 0.0273, 0.8726], ["Be", 0.9308, 0.2636, 0.5995], ["Be", 0.5104, 0.7454, 0.5965], ["Be", 0.5951, 0.0899, 0.9357], ["O", 0.8777, 0.7587, 0.964], ["O", 0.6159, 0.6555, 0.5879], ["Be", 0.4839, 0.9371, 0.814], ["Be", 0.6093, 0.68, 0.7132], ["O", 0.8438, 0.613, 0.7818], ["O", 0.0169, 0.7201, 0.7836], ["Be", 0.6198, 0.3835, 0.6356], ["O", 0.0702, 0.7033, 0.5532], ["Be", 0.3993, 0.1925, 0.9228], ["O", 0.0994, 0.2302, 0.499], ["O", 0.5465, 0.7883, 0.9309], ["O", 0.368, 0.3587, 0.4931], ["Be", 0.9017, 0.5891, 0.6726], ["O", 0.3524, 0.9099, 0.9709], ["Be", 0.7775, 0.0958, 0.5875], ["Be", 0.6931, 0.107, 0.7379], ["O", 0.491, 0.0656, 0.8296], ["Be", 0.1356, 0.0023, 0.5996], ["Be", 0.3281, 0.8249, 0.8667], ["O", 0.9128, 0.3318, 0.7802], ["Be", 0.037, 0.8858, 0.7088], ["O", 0.2636, 0.2689, 0.5529], ["O", 0.7989, 0.0342, 0.7396], ["O", 0.2838, 0.781, 0.6412], ["Be", 0.4905, 0.1684, 0.7363], ["O", 0.4471, 0.4228, 0.975], ["Be", 0.4166, 0.6167, 0.8809], ["O", 0.1535, 0.3925, 0.6432], ["O", 0.9463, 0.9378, 0.6833], ["O", 0.7557, 0.9862, 0.5517], ["O", 0.649, 0.5583, 0.7113], ["O", 0.3312, 0.5515, 0.6626], ["Be", 0.9875, 0.2398, 0.7997], ["Be", 0.5754, 0.4638, 0.8593], ["Be", 0.9307, 0.4833, 0.9275], ["O", 0.9718, 0.6004, 0.9224], ["Be", 0.9871, 0.1161, 0.8853], ["O", 0.3894, 0.0967, 0.7287], ["O", 0.151, 0.6293, 0.8917], ["Be", 0.2698, 0.9234, 0.772], ["Be", 0.0295, 0.0555, 0.9479], ["Be", 0.4876, 0.5296, 0.9525], ["O", 0.876, 0.3882, 0.587], ["O", 0.5138, 0.9266, 0.7058], ["O", 0.3272, 0.283, 0.8313], ["Be", 0.8425, 0.4363, 0.6299], ["O", 0.293, 0.6716, 0.7337], ["O", 0.7437, 0.6706, 0.909], ["Be", 0.182, 0.6468, 0.5628], ["O", 0.3275, 0.9137, 0.5105], ["Be", 0.0203, 0.3747, 0.6695], ["O", 0.7646, 0.2911, 0.8354], ["Be", 0.4665, 0.9532, 0.6148], ["Be", 0.809, 0.3038, 0.5533], ["O", 0.2258, 0.4514, 0.9453], ["O", 0.849, 0.8629, 0.8898], ["O", 0.1662, 0.2907, 0.8781], ["Be", 0.7355, 0.3412, 0.8781], ["Be", 0.2441, 0.5449, 0.9104], ["Be", 0.3583, 0.4181, 0.9419], ["Be", 0.2333, 0.6141, 0.8525], ["O", 0.2575, 0.4733, 0.8684], ["O", 0.7281, 0.4273, 0.6488], ["O", 0.9908, 0.2593, 0.6433], ["O", 0.214, 0.0389, 0.7727], ["Be", 0.2875, 0.229, 0.8724], ["O", 0.125, 0.7973, 0.699], ["O", 0.5074, 0.237, 0.778], ["O", 0.3301, 0.1099, 0.8918], ["O", 0.2328, 0.2464, 0.7417], ["Be", 0.0916, 0.5034, 0.8029], ["Be", 0.1926, 0.093, 0.6599], ["O", 0.478, 0.2858, 0.5624], ["O", 0.6888, 0.7061, 0.5207]]}, "definitions": "The barrier for holes is the channel's valence edge less the insulator's, and that for electrons is the insulator's conduction edge less the channel's. By our own rule, the glass's valence edge passes over one filled level for every 20 anions, which in oxides usually puts it 0.2 to 0.7 eV under the highest, and with nitrogen can put it further. Its conduction edge passes over up to as many empty levels that are spread over fewer than ten atoms.", "run_times": ["r²SCAN and HSE06 on the channel's crystal in our DFT code (8 atoms): 52 s on 16 vCPUs (AMD EPYC).", "melt, quench and vibrations of the glass with PET-MAD, 6 runs (152 atoms): 3,662 to 5,825 s each on 4 vCPUs (AMD EPYC).", "r²SCAN relaxation of the glass in our DFT code, 6 runs (152 atoms): 61 to 230 s each on 16 vCPUs (AMD EPYC, Intel Xeon).", "levels of the glass in our DFT code, once with HSE06 and twice with dielectric-dependent PBE0, 6 runs (152 atoms): 126 to 235 s each on 16 vCPUs (AMD EPYC, Intel Xeon).", "melt and quench of the insulator on the channel with PET-MAD, 10 runs (326 atoms): 836 to 2,962 s each on 16 vCPUs (AMD EPYC, Intel Xeon).", "r²SCAN relaxation of the stack in our DFT code, 10 runs (326 atoms): 229 to 848 s each on 16 vCPUs (AMD EPYC, Intel Xeon)."]}